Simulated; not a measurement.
{"formula": "C14H11N3O2", "space_group": "P-1", "property": "effective masses", "method": {"name": "r²SCAN+rVV10 without spin–orbit coupling or phonons, as the bare bands' conductivity masses, averaged over each edge's carriers at 300 K", "program": "The DFT code and BoltzTraP2 26.3.1"}, "notes": ["A carrier's mass is the harmonic mean over directions.", "The distance to the next band is the least at one k-point, among the states within 0.1 eV of the edge.", "A density-of-states mass gives the effective density of states at 300 K, and can lie under the conductivity mass where a band isn't parabolic.", "Values are capped at 50 mₑ. A heavier mass is only rough, and the interpolation's noise can make it far too light.", "Coordinates of k are in the reciprocal axes of the conventional cell.", "The remaining notes are on the crystal's structure and ground state.", "In a crystal of molecules, the gap in r²SCAN+rVV10 was typically 35 to 45% narrower than by G₀W₀ in our tests."], "values": {"electron_mass_mₑ": 11, "electron_masses_by_direction_mₑ": {"along a": 4.0, "at 3° from the normal to the ac plane": "over 50", "normal to the ab plane": "over 50"}, "electron_density_of_states_mass_mₑ": 11, "effective_density_of_conduction_states_at_300_K_per_cm3": 9.4e+20, "conduction_bottom_at": "zone-boundary point k = (0.5, 0, 0)", "distance_to_the_next_conduction_band_eV": 0.04, "hole_mass_mₑ": 15, "hole_masses_by_direction_mₑ": {"at 9° from b": 9.4, "at 13° from c": 14, "at 12° from the normal to the bc plane": "over 50"}, "hole_density_of_states_mass_mₑ": 10, "effective_density_of_valence_states_at_300_K_per_cm3": 8.1e+20, "valence_top_at": "zone-boundary point k = (0.5, 0.5, 0)", "distance_to_the_next_valence_band_eV": 0.03}, "structure": {"cell": {"a": 7.716, "b": 8.264, "c": 9.827, "alpha": 84.89, "beta": 82.41, "gamma": 71.36}, "sites": [["C", "2i", 0.0231, 0.3999, 0.1739], ["C", "2i", 0.0515, 0.2881, 0.0694], ["C", "2i", 0.0904, 0.7687, 0.9576], ["C", "2i", 0.0998, 0.7669, 0.3945], ["C", "2i", 0.1177, 0.9195, 0.3322], ["C", "2i", 0.1472, 0.5427, 0.7489], ["C", "2i", 0.2514, 0.6201, 0.3774], ["C", "2i", 0.2609, 0.708, 0.8817], ["C", "2i", 0.282, 0.9263, 0.255], ["C", "2i", 0.2928, 0.5945, 0.777], ["C", "2i", 0.4148, 0.6295, 0.2984], ["C", "2i", 0.4341, 0.781, 0.2365], ["C", "2i", 0.4399, 0.3646, 0.3805], ["C", "2i", 0.4755, 0.82, 0.5875], ["H", "2i", 0.0262, 0.2402, 0.5451], ["H", "2i", 0.0031, 0.0365, 0.3434], ["H", "2i", 0.0734, 0.8552, 0.0385], ["H", "2i", 0.135, 0.4417, 0.1966], ["H", "2i", 0.1849, 0.2443, 0.0102], ["H", "2i", 0.1681, 0.4618, 0.6631], ["H", "2i", 0.291, 0.047, 0.2073], ["H", "2i", 0.3392, 0.8468, 0.5539], ["H", "2i", 0.4626, 0.8982, 0.6746], ["H", "2i", 0.4353, 0.142, 0.4953], ["H", "2i", 0.4403, 0.2125, 0.8243], ["O", "2i", 0.3679, 0.9206, 0.9357], ["O", "2i", 0.4396, 0.336, 0.0777], ["N", "2i", 0.2726, 0.4539, 0.4275], ["N", "2i", 0.4073, 0.7683, 0.9152], ["N", "2i", 0.4662, 0.5365, 0.6985]], "relaxed_in": "r²SCAN+rVV10", "starting_structure": "a measured one from the Crystallography Open Database"}, "ground_state": {"method": "r²SCAN+rVV10", "program": "dft", "energy_above_hull_meV_per_atom": 316, "magnetic_order": "none"}, "notes_on_the_results": {"notes": ["The conduction band comes within 0.02 eV of its bottom at the zone-boundary point k = (0.5, 0.5, 0) too.", "Electrons, whose edge lies at the zone-boundary point k = (0.5, 0, 0): 4.04 mₑ along a, 57 at 3° from the normal to the ac plane and 720 normal to the ab plane, with a harmonic mean of 11.3. Their band comes within 0.02 eV of that edge at the zone-boundary point k = (0.5, 0.5, 0), where the gap counts as direct. Their density-of-states mass, with all bands and valleys, is 11.2 mₑ. At the edge's own wavevector, the next band lies 0.15 eV higher. Among the states within 0.1 eV of the edge, that vertical distance falls to about 0.04 eV.", "Holes, whose edge lies at the zone-boundary point k = (0.5, 0.5, 0): 9.38 mₑ at 9° from b, 14.5 at 13° from c and 52 at 12° from the normal to the bc plane, with a harmonic mean of 15.4. Their density-of-states mass, with all bands and valleys, is 10.2 mₑ. At the edge's own wavevector, the next band lies 0.20 eV lower. Among the states within 0.1 eV of the edge, that vertical distance falls to about 0.03 eV."], "on_the_method": {"known_error": "We have no test on crystals of molecules or on bands as narrow as its electrons' and holes', whose masses depend strongly on the functional, and whose real carriers often hop as small polarons."}}, "run_times": {"this_property": ["r²SCAN+rVV10 single point with band energies, 5 runs (60 atoms, 18 k-points): from 8 s (bands at 1 k-point) to 56 s (bands at 320 k-points) on 16 vCPUs, summing to 2.7 min.", "BoltzTraP2, band interpolation and Boltzmann transport (60 atoms, 6 bands, 300 irreducible k-points): 3 s on 4 vCPUs (AMD EPYC).", "Together these used 43 vCPU-minutes."]}}